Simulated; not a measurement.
{"formula": "HoCoO3", "space_group": "Pnma", "property": "the gap in a hybrid whose exact exchange follows the crystal's screening at every distance", "method": {"name": "a range-separated dielectric-dependent hybrid, starting from the crystal as relaxed in r²SCAN+U (U = 2.3 eV on Co)", "program": "dft", "run_in": "DD-RSH-CAM", "in_general": "DD-RSH-CAM (Chen et al., 2018, Phys. Rev. Materials 2, 073803) has full exact exchange at short range, and at long range a share 1/ε∞, by r²SCAN. Elements beyond Ni bring spin–orbit coupling, except beside some lanthanides. Zero-point motion is omitted. On 37 semiconductors without O or Cu, at measured cells, its mean error was 0.16 eV, and plain HSE06's 0.22. Many oxides' gaps are 0.5 to 1 eV too wide. The DFT code gives the permittivity, the screening and the levels. Our own scripts fit the range, and find the band edges, taking levels between the k-mesh's points from a like hybrid of shorter range.", "caveats": ["Where a band edge is made of d levels whose shell isn't full, DD-RSH-CAM's gap can be far too wide: by 1 to 3 eV in the monoxides from MnO to NiO (Liu et al., 2020, J. Phys.: Condens. Matter 32, 015502). In our tests it is 0.7 eV too wide in TiO₂, whose shell is empty, and in LiCoO₂, whose cobalt has no moment, it is 6.5 eV where HSE06 gives 4.2.", "If this gap lies between the filled and the empty d levels of Co, a hybrid may overstate it, since in pyrite HSE06 sets such levels over 1 eV farther apart than GW does (Zhang and Jiang, 2021, Front. Chem. 9, 747972).", "Our PAW files hold the 4f electrons of Ho in the core, as those of a trivalent ion, so its 4f moments and levels are left out unless a method treats that shell by name."]}, "notes": ["If this gap lies between the filled and the empty d levels of Co, a hybrid may overstate it, since in pyrite HSE06 sets such levels over 1 eV farther apart than GW does (Zhang and Jiang, 2021, Front. Chem. 9, 747972).", "The 4f electrons of Ho are held in the core, so this is the gap between the other bands, and any 4f level inside it is missed. The hybrid's stated error wasn't measured on such crystals.", "The DFT code can't include spin–orbit coupling with that core.", "Where a band edge is made of d levels whose shell isn't full, DD-RSH-CAM's gap can be far too wide: by 1 to 3 eV in the monoxides from MnO to NiO (Liu et al., 2020, J. Phys.: Condens. Matter 32, 015502). In our tests it is 0.7 eV too wide in TiO₂, whose shell is empty, and in LiCoO₂, whose cobalt has no moment, it is 6.5 eV where HSE06 gives 4.2."], "values": {"band_gap_by_DD-RSH-CAM_in_eV": 4.64, "excess_of_the_least_direct_gap_over_the_band_gap_by_DD-RSH-CAM_in_eV": 0, "electronic_permittivity_by_r²SCAN": 8.09, "inverse_range_of_the_screening_in_Å⁻¹": 1.45}, "structure": {"cell": {"a": 5.403, "b": 7.334, "c": 5.105}, "sites": [["Ho", "4c", 0.0714, 0.25, 0.4805], ["Co", "4a", 0, 0, 0], ["O", "4c", 0.4725, 0.25, 0.6], ["O", "8d", 0.1991, 0.5503, 0.6935]], "relaxed_in": "r²SCAN+U (U = 2.3 eV on Co)", "starting_structure": "a measured one from the Crystallography Open Database"}, "notes_on_the_results": {"notes": ["The DFT code calculated the crystal as relaxed in r²SCAN+U, with no atom moved, and made its orbitals self-consistent in the dielectric-dependent hybrid DD-RSH-CAM. Here its share of exact exchange falls from 100% at short range to 12.4% at long range, and the rest is PBE's. The share is half way down when two electrons are 0.33 Å apart.", "The share at long range is the inverse of the electronic permittivity, which by perturbation theory in r²SCAN is 8.09, the mean of the principal values 7.89, 7.92 and 8.45.", "The inverse range, μ = 1.45 Å⁻¹, is fitted to the screening, as calculated at 846 wavevectors in the random-phase approximation on r²SCAN's bands.", "Band gap in DD-RSH-CAM, without spin–orbit coupling: 4.64 eV, direct, at Γ.", "r²SCAN's own gap on this structure, without the coupling, is 1.06 eV."]}, "run_times": {"this_calculation": ["r²SCAN single point, 2 runs (20 atoms): 8 s (54 k-points) and 17 s (200 k-points) on 4 vCPUs (AMD EPYC).", "r²SCAN single point with band energies (20 atoms, 54 k-points, bands at 80 k-points): 6 s on 16 vCPUs (AMD EPYC).", "r²SCAN single point with band energies (20 atoms, 54 k-points, bands at 24 k-points): 10 s on 4 vCPUs (AMD EPYC).", "r²SCAN DFPT permittivity and Born charges with their ground state (20 atoms, 120 k-points, 480-point k-mesh for the field's response in a reduced basis): 4.0 min on 16 vCPUs (AMD EPYC).", "RPA@r²SCAN dielectric matrix at one q-point with its ground state (20 atoms, 4 k-points, 844 empty bands, 150 eV screening cutoff): 14 s on 16 vCPUs (AMD EPYC).", "DD-RSH-CAM single point (20 atoms, 90 k-points): 5.3 min on 16 vCPUs (AMD EPYC).", "DD-RSH-CAM's screened stand-in single point with band energies (20 atoms, 90 k-points, bands at 8 k-points): 7.5 min on 16 vCPUs (AMD EPYC).", "Together these used 4.6 vCPU-hours."]}}